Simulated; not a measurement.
{"formula": "Ta2O5", "space_group": "C2/c", "property": "a dopant's or impurity's charge states, levels and formation energy", "of": {"defect": "Er on Ta's site"}, "series": ["Guests on Ta's site in Ta2O5 (C2/c)", "Er on Ta's site in different crystals"], "results": {"r²SCAN": {"method": {"name": "r²SCAN supercell at one k-point, searched from several starting structures in PBEsol, corrected for its size, and set against HSE06's band edges, with the energies of the states that are stable or nearly so from a larger supercell of 168 atoms, with the 4f electrons of Er held in the core, as many as Er³⁺ has", "program": "VASP 6.6.1 for the supercells and the alignment of the band edges, and our DFT code for the host's permittivities, gap in HSE06 and competing phases, with our own scripts for the search, the relaxations and the size correction", "known_error": "As it's run here, against 16 measured levels of s and p elements on a site (12 in Si or Ge), this method was 0.09 eV off on average, or 7% of the gap (34% at worst), where guessing mid-gap is 31% off. That passed our mark. It gave no value for 2 more. The tests of the method as it's run here weren't blind: the calculation, and our rules for which values count, were refined after results on those cases had been seen, though nothing was fitted to them. Any level at which the 4f shell of Er gains or loses an electron is missing, and so is any charge that needs one. Localised holes have come out as much as 0.8 eV too deep, which for Zn in Ga₂O₃ was 108% of the measured depth. Formation energies were checked only for 8 interstitial 3d metals in Si, and were 0.43 eV (16%) from measured ones on average, and mostly too low.", "formation_energies": "They are VASP's, all raised by 0.46 eV, which is our DFT code's difference from it on single points at a charge of −2, each with its own elements. That is because VASP's PAW files here are lighter. The codes' difference can change with the guest's valence and bonds, so at another charge most of that shift may not apply."}, "values": {"host_band_gap_in_HSE06_eV": 4.74, "stable_charges": [0, -1, -2], "further_charges_may_be_stable": true, "transition_levels": [{"charges": "0/-1", "above_valence_band_eV": null, "below_conduction_band_eV": null}, {"charges": "-1/-2", "rests_on": "the carrier's orbital in the distorted cell without it, which avoids self-interaction", "above_valence_band_eV": 1.18, "below_conduction_band_eV": 3.56, "kind": "hole localised at the defect"}], "formation_energy_with_fermi_level_at_valence_band_top_eV": {"0": 4.75, "-1": 5.59, "-2": 6.77}, "formation_energy_with_fermi_level_in_mid_gap_eV": 2.03, "growth_for_these_energies": {"favours_the_defect": "most", "chemical_potentials_from_elements_at_0_K_eV": {"Er": -8.82, "Ta": -8.07}, "in_equilibrium_with": ["O₂ gas at 1000 K and 1 bar", "solid ErTa₇O₁₉ from the Materials Project"]}, "unpaired_electrons_outside_4f_shells": {"0": 0, "-1": 1, "-2": 0}, "capture_of_a_carrier": {"charge_before": -1, "captures": "electron", "zero_phonon_line_eV": 3.56, "relaxation_energy_eV": 1.32, "mean_phonon_energy_meV": 52, "huang_rhys_factor": 25.2, "classical_barrier_to_nonradiative_capture_eV": 0.95, "emission_peak_if_radiative_eV": 2.24, "emission_width_at_300_K_eV": 0.71}}, "bader_charges": {"method": "Bader's partition of r²SCAN's density in our DFT code, on VASP's structures and spins, in units of e. They are usually much smaller than formal charges.", "by_the_cell's_charge": {"0": {"guest": 2.23, "atom_that_it_replaces": 3.05, "nearest_neighbours": [{"element": "O", "count": 6, "mean_charge": -1.06, "in_the_perfect_crystal": -1.23}]}, "−2": {"guest": 2.23, "atom_that_it_replaces": 3.05, "nearest_neighbours": [{"element": "O", "count": 6, "mean_charge": -1.24, "in_the_perfect_crystal": -1.23}]}}}, "second_code": {"method": "Our DFT code repeated the stable states in r²SCAN as single points on VASP's structures and spins, with its own PAW files and its own energies of the elements. It then searched each for a lower electronic state, with the spin free and the atoms held. The structures, the band edges, any change in a larger supercell and any hydrogen-like estimate are taken from the first calculation, so those aren't checked. For a localised carrier only the closed shell at its structure was repeated, since its energy is taken from that.", "levels_above_valence_band": {"(−1/−2)": {"VASP_eV": 1.18, "dft_eV": 1.18, "difference_as_percent_of_the_gap": 0.1}}, "formation_energy_from_the_elements_in_mid_gap": {"VASP_eV": 0.81, "dft_eV": 1.27, "difference_as_percent": 56.8}, "search_by_charge": {"0": "It found no state more than 0.05 eV lower.", "−2": "It found no state more than 0.05 eV lower."}}}, "HSE06": {"method": {"name": "HSE06 supercell at one k-point, with the atoms relaxed from where r²SCAN left them after a search in PBEsol, and corrected for its size, with r²SCAN's changes of energy in a larger supercell of 168 atoms, with the 4f electrons of Er held in the core, as many as Er³⁺ has", "program": "Our DFT code, after the semilocal runs in VASP 6.6.1, with our own scripts for the search, the relaxations and the size correction", "known_error": "As it's run here, against 18 measured levels of s and p elements on a site (13 in Si or Ge), this method was 0.08 eV off on average, or 9% of the gap (36% at worst), and mostly too high, where guessing mid-gap is 32% off. That passed our mark. The tests of the method as it's run here weren't blind: the calculation, and our rules for which values count, were refined after results on those cases had been seen, though nothing was fitted to them. Any level at which the 4f shell of Er gains or loses an electron is missing, and so is any charge that needs one. It usually binds a localised hole less deeply than the study in r²SCAN does."}, "values": {"host_band_gap_eV": 4.75, "stable_charges": [0, -2], "further_charges_may_be_stable": true, "transition_levels": [{"charges": "0/-2", "above_valence_band_eV": 1.15}]}}, "DD-RSH-CAM": {"method": {"name": "DD-RSH-CAM supercell at one k-point, with the atoms relaxed from where r²SCAN left them after a search in PBEsol, and from its own state with a further hole, and corrected for its size, with r²SCAN's changes of energy in a larger supercell of 168 atoms, with the 4f electrons of Er held in the core, as many as Er³⁺ has", "program": "Our DFT code, after the semilocal runs in VASP 6.6.1, with our own scripts for the search, the relaxations and the size correction", "known_error": "As it's run here, against 16 measured levels of s and p elements on a site (13 in Si or Ge), this method was 0.10 eV off on average, or 10% of the gap (42% at worst), and mostly too high, where guessing mid-gap is 31% off. That passed our mark. It gave no value for 2 more. The tests of the method as it's run here weren't blind: the calculation, and our rules for which values count, were refined after results on those cases had been seen, though nothing was fitted to them. Any level at which the 4f shell of Er gains or loses an electron is missing, and so is any charge that needs one. Localised holes have come out over 1 eV too deep, which for Li in MgO is over 150% of the measured depth."}, "values": {"host_band_gap_eV": 5.64, "stable_charges": [0, -1, -2], "further_charges_may_be_stable": true, "transition_levels": [{"charges": "0/-1", "above_valence_band_eV": 1.59, "below_conduction_band_eV": 4.06}, {"charges": "-1/-2", "above_valence_band_eV": 2.03, "below_conduction_band_eV": 3.61}], "capture_of_a_carrier": {"charge_before": -1, "captures": "electron", "zero_phonon_line_eV": 3.61, "relaxation_energy_eV": 1.75, "mean_phonon_energy_meV": 50, "huang_rhys_factor": 34.8, "classical_barrier_to_nonradiative_capture_eV": 0.49, "emission_peak_if_radiative_eV": 1.86, "emission_width_at_300_K_eV": 0.81}}}}, "formation_energy_from_the_elements_in_mid_gap": {"about": "The guest comes from its element at 0 K, and any atom that it replaces returns to its own, so no compound limits their chemical potentials. The Fermi level is in the middle of HSE06's gap, and each method has its own lowest charge there. The elements have r²SCAN's structures and magnetic orders in each method, but for weak moments and moves worth under 0.05 eV, and any change that r²SCAN found in a larger supercell is added in each, unless the notes on HSE06 say otherwise. Unless it's noted otherwise, the r²SCAN and rev-vdW-DF2 values are VASP's, shifted by our DFT code's difference from it on single points in r²SCAN. The HSE06 value comes from the same code and supercells as its levels, with no dispersion forces. The rev-vdW-DF2 value comes from single points in VASP on r²SCAN's structures and spins, at each charge within 0.5 eV of the lowest in r²SCAN. HSE06's and rev-vdW-DF2's formation energies haven't been checked against measurements. HSE06's value rests on elemental Ta, and a hybrid is poorly suited to a metal with partly filled d bands. The shift of VASP's values is 0.46 eV upwards. The 4f electrons of Er are held in the core, in the metal too, which may move all these values alike by some tenths of an eV.", "r²SCAN": {"program": "VASP, shifted towards our DFT code", "charge": -2, "energy_eV": 1.27}, "HSE06": {"program": "our DFT code", "charge": -2, "energy_eV": 1.38, "by_charge_with_fermi_level_at_valence_band_top_eV": {"0": 3.83, "−2": 6.13}}, "rev-vdW-DF2": {"program": "VASP, shifted towards our DFT code", "charge": -2, "energy_eV": 1.24}, "agreement": {"on_the_sign": "they agree", "spread_eV": 0.14, "spread_as_percent_of_the_mean_size": 11}}, "explaining_quantities": {"about": "These are for the first supercell, and the charges that came out stable, except those whose energy is only an estimate. Each functional relaxes from the last one's structure, and stops once it's predicted to gain under 8 meV more (16 in r²SCAN, after its first step), so distances may be a few hundredths of an Å off its own minimum, or still the last one's. One k-point can split bonds that should be equal, by as much as 6% for a soft centre in a narrow gap, and so a splitting of that size doesn't show a real distortion. A guest's move off its site may be false too. Orbitals are Kohn–Sham ones at the supercell's one k-point, which misses the band edges, and count from that functional's own valence-band top with no correction for the cell's charge, so they aren't transition levels. The nearest atoms needn't all be bonded.", "host_band_edges_on_r²SCAN's_structure_with_the_mean_potentials_aligned": {"r²SCAN": {"valence_band_top_eV": 0.0, "conduction_band_bottom_eV": 3.63}, "HSE06": {"valence_band_top_eV": -0.72, "conduction_band_bottom_eV": 4.02}}, "host_static_permittivity_in_r²SCAN_principal_values": [20.1, 29.1, 47.3], "r²SCAN": {"moments_and_shares": "within VASP's atomic spheres", "nearest_atoms_of_the_replaced_atom_Å": {"O": [1.84, 1.91, 1.99, 1.99, 2.13, 2.16]}, "by_charge": {"0": {"nearest_atoms_Å": {"O": [2.06, 2.1, 2.1, 2.25, 2.31, 2.36]}, "guest_off_its_site_Å": 0.32, "largest_move_of_a_host_atom_Å": 0.74, "the_cell's_moment_μB": 0, "highest_filled_orbital": {"eV": -0.02, "percent_on_the_guest": 2}, "lowest_empty_orbital": {"eV": 3.45, "percent_on_the_guest": 0}}, "-1": {"nearest_atoms_Å": {"O": [2.1, 2.15, 2.16, 2.18, 2.24, 2.31]}, "guest_off_its_site_Å": 0.13, "largest_move_of_a_host_atom_Å": 0.29, "percent_of_the_trapped_carrier_on_the_guest": 4}, "-2": {"no_atom_moved_in_this_functional": true, "nearest_atoms_Å": {"O": [2.11, 2.15, 2.18, 2.29, 2.31]}, "guest_off_its_site_Å": 0.08, "largest_move_of_a_host_atom_Å": 0.29, "the_cell's_moment_μB": 0, "highest_filled_orbital": {"eV": -0.04, "percent_on_the_guest": 2}, "lowest_empty_orbital": {"percent_on_the_guest": 0}}}}, "HSE06": {"moments_and_shares": "Hirshfeld's and Voronoi's, in our DFT code", "nearest_atoms_of_the_replaced_atom_Å": {"O": [1.83, 1.91, 1.98, 1.99, 2.12, 2.15]}, "by_charge": {"0": {"nearest_atoms_Å": {"O": [2.12, 2.12, 2.26, 2.32, 2.38]}, "guest_off_its_site_Å": 0.34, "largest_move_of_a_host_atom_Å": 0.75, "the_cell's_moment_μB": 0, "highest_filled_orbital": {"eV": -0.04, "percent_on_the_guest": 0}, "lowest_empty_orbital": {"eV": 4.84, "percent_on_the_guest": 0}}, "-2": {"nearest_atoms_Å": {"O": [2.09, 2.13, 2.17, 2.2, 2.31, 2.34]}, "guest_off_its_site_Å": 0.09, "largest_move_of_a_host_atom_Å": 0.33, "the_cell's_moment_μB": 0, "highest_filled_orbital": {"eV": -0.07, "percent_on_the_guest": 0}, "lowest_empty_orbital": {"eV": 4.89, "percent_on_the_guest": 0}}}}, "DD-RSH-CAM": {"moments_and_shares": "Hirshfeld's and Voronoi's, in our DFT code", "nearest_atoms_of_the_replaced_atom_Å": {"O": [1.82, 1.9, 1.98, 1.99, 2.12, 2.14]}, "by_charge": {"0": {"nearest_atoms_Å": {"O": [2.12, 2.13, 2.26, 2.32, 2.39]}, "guest_off_its_site_Å": 0.34, "largest_move_of_a_host_atom_Å": 0.75, "the_cell's_moment_μB": 0, "highest_filled_orbital": {"eV": -0.05, "percent_on_the_guest": 0}, "lowest_empty_orbital": {"eV": 5.76, "percent_on_the_guest": 0}}, "-1": {"nearest_atoms_Å": {"O": [2.11, 2.17, 2.2, 2.21, 2.23, 2.35]}, "guest_off_its_site_Å": 0.18, "largest_move_of_a_host_atom_Å": 0.35, "the_cell's_moment_μB": 1, "moment_on_the_guest_μB": 0.02, "highest_filled_orbital": {"eV": -0.16, "percent_on_the_guest": 0}, "lowest_empty_orbital": {"eV": 4.08, "percent_on_the_guest": 3}}, "-2": {"nearest_atoms_Å": {"O": [2.09, 2.13, 2.17, 2.21, 2.31, 2.35]}, "guest_off_its_site_Å": 0.1, "largest_move_of_a_host_atom_Å": 0.34, "the_cell's_moment_μB": 0, "highest_filled_orbital": {"eV": -0.09, "percent_on_the_guest": 0}, "lowest_empty_orbital": {"eV": 5.79, "percent_on_the_guest": 0}}}}}, "structure": {"host": {"relaxed_in": "r²SCAN", "relaxed_by": "our DFT code", "cell": {"a": 12.823, "b": 4.867, "c": 5.535, "beta": 103.8}, "sites": [["Ta", "8f", 0.1403, 0.2463, 0.2657], ["O", "4e", 0, 0.1033, 0.25], ["O", "8f", 0.1103, 0.4453, 0.9752], ["O", "8f", 0.2049, 0.0705, 0.6276]], "starting_structure": "a calculated one from the Open Quantum Materials Database"}, "defect_in_r²SCAN": {"supercell_vectors_Å": [[6.411, -7.301, 0.028], [-7.755, -2.434, 5.341], [-5.068, -7.301, -5.397]], "the_16_nearest_atoms_from_the_guest_by_charge_Å": {"0": [["O", -1.93, -0.71, -0.08], ["O", 1.3, -1.43, -0.81], ["O", 0.1, 1.27, -1.67], ["O", 0.23, 1.93, 1.14], ["O", 0.5, -0.6, 2.17], ["O", 1.63, 1.47, 0.88], ["O", -0.9, -1.41, -2.66], ["O", -0.47, -3.03, 1.15], ["O", 2.95, -1.06, 1.36], ["O", -2.71, 1.76, -1.21], ["Ta", -3.46, 0.26, -0.15], ["Ta", 0.87, -2.15, -2.65], ["Ta", 2.28, 0.25, 2.69], ["Ta", -0.51, -2.16, 2.79], ["Ta", 3.05, -2.13, -0.17], ["Ta", 0.74, 2.7, -2.55]], "-1": [["O", -1.93, -0.81, -0.15], ["O", -0.71, 1.74, 1.04], ["O", 0.03, 1.05, -1.89], ["O", 1.19, -1.58, -0.91], ["O", 0.42, -0.78, 2.06], ["O", 1.98, 1.03, 0.61], ["Ta", 2.24, 0.13, 2.49], ["O", -1.02, -1.59, -2.82], ["O", -0.58, -3.22, 1.04], ["O", -2.79, 1.57, -1.34], ["O", 2.9, -1.37, 1.34], ["Ta", -3.51, 0.06, -0.24], ["Ta", -0.6, -2.32, 2.65], ["Ta", 0.76, -2.3, -2.75], ["O", 1.08, 3.41, -0.81], ["O", 2.48, 1.64, -2.16]], "-2": [["O", 0.01, 1.02, -1.81], ["O", -1.92, -0.87, -0.09], ["O", -0.7, 1.69, 1.14], ["O", 1.19, -1.63, -0.82], ["O", 0.42, -0.82, 2.1], ["O", 1.98, 0.99, 0.66], ["O", -1.02, -1.64, -2.75], ["Ta", 2.22, 0.1, 2.54], ["O", -2.8, 1.54, -1.29], ["Ta", -3.5, 0.03, -0.18], ["O", -0.59, -3.28, 1.11], ["O", 2.91, -1.41, 1.41], ["O", 1.08, 3.37, -0.74], ["Ta", 0.75, -2.35, -2.66], ["Ta", -0.6, -2.35, 2.7], ["Ta", 0.67, 2.48, -2.68]]}}}, "notes": {"on all the methods": ["Charges from 0 to −2 were calculated, in a supercell of 70 atoms whose images lie 9.7 Å apart. There, at one mean-value k-point, away from Γ, VASP relaxed 44 defect structures with PBEsol, and then, with r²SCAN, the best at each charge that the defect held. A relaxation stops, often at its first step in the second functional, once it is predicted to gain under 4 meV more in the first or 8 meV in the second (16 after its first step), and that gain is counted. One that runs out of steps may have up to 50 meV left. The size correction (after Kumagai and Oba) uses a static permittivity of 20 to 47 by axis. Of the structures in PBEsol, 16 began from random distortions, at charges of 0 and −2, and twelve of these came to no usable end. Where PBEsol left other forms near the best there, the lowest few were relaxed in r²SCAN too. That stage found no clearly lower state that is counted.", "The 4f electrons of Er are held in the core, so any band edge, level or trapping that they would bring is left out. No run was made at a positive charge, since the search stops where PBEsol shows no level of the defect's own for more holes, so such a state isn't ruled out.", "This Er has no valence electron left to give once the defect's charge is −2, so at 0 the further holes are on the host's atoms.", "Only the nearest neighbours are listed, so longer bonds may be left out.", "Every value leaves out spin–orbit coupling, which in r²SCAN narrows the host's gap by 0.03 eV (1%).", "The host was relaxed with its symmetry kept. On a coarser k-mesh that both codes took, VASP's gap with the supercell's PAW files differs from our DFT code's in HSE06 by −0.093 eV (−2.0%), and in DD-RSH-CAM by −0.162 eV (−2.9%). The conduction-band bottom is set by our DFT code's gap, so depths below it from VASP's cells would change by as much against VASP's own.", "DD-RSH-CAM's share of exact exchange comes from the electronic permittivity in r²SCAN, and wasn't made self-consistent. Fitted to the screening in the random-phase approximation on r²SCAN's bands, its inverse range is 1.43 Å⁻¹.", "The search can still miss a lower structure. In 91 settled defects of a random sample, twelve further random starting structures at each charge that they held lowered the least energy at some Fermi level by over 0.1 eV in 11, in r²SCAN's first supercell. The median of those falls was 0.4 eV (17% of the gap), and the largest 1.9 eV. Counting unstable charges too, 27 of 424 states fell by over 0.1 eV. This record's values include no such further random structures.", "To scale any error here, 0.1 eV is 2.1% of this crystal's gap in HSE06. The tests and other runs of ours that the methods' notes cite mostly used earlier builds of the programs."], "on r²SCAN": ["Aligned by the mean electrostatic potential, HSE06's valence-band top lies 0.72 eV below r²SCAN's, and its conduction-band bottom 0.39 eV above r²SCAN's, whose gap is 3.63 eV with the supercell's settings. Unless it is said below, a deep level stays put while those edges move, so its depth changes by that edge's shift.", "With r²SCAN, VASP also relaxed the states that are stable or nearly so in a larger supercell, of 168 atoms whose images lie 12.8 Å apart, and corrected them likewise. That changed their energies by +0.03 eV at 0, −0.01 eV at −1 with the hole trapped and +0.02 eV at −2. The results include those changes, while the structures and the relaxation that follows a capture are the first cell's. Any other charge takes the change of the nearest one that was repeated without a trapped carrier. Counting from the valence-band top, the first cell alone gave (0/−1) unsettled at 0.88 eV; (−1/−2) at 1.15 eV.", "The level (0/−1) isn't settled, since if the localised hole comes out too deep, it comes out too near the valence band. The crossing (0/−2) doesn't depend on that, and lies 1.01 eV above the valence-band top. At the level (−1/−2) the hole is localised on a single O (one with 1 Er and 1 Ta neighbours). Its energy is taken from the orbital that it empties, in the distorted cell with that orbital filled, since r²SCAN would spread it out, and moves with the valence-band top from r²SCAN to HSE06.", "At a charge of 0, it has 6 O at 2.06 to 2.36 Å, where Ta had 6 O at 1.84 to 2.15 Å, and lies 0.3 Å off the site, and one O atom has moved 0.7 Å off its site, and two O have formed a bond of 1.50 Å. At a charge of −1 the defect has the localised hole. 71% of its orbital is on one O, with 8% on another O nearby.", "At a charge of −1 the defect can capture an electron from the conduction-band bottom, which frees 3.56 eV. The atoms then move, by 3.2 amu^½ Å in mass-weighted distance, and give 1.32 eV to phonons, so the emission peaks at 2.24 eV. Of that relaxation, 0.32 eV is the correction for the cell's size, mostly for the ions' polarisation beyond it. The motion and its forces are only those within the cell. By the forces that set off that motion, the phonons' mean energy is 52 meV, and so the Huang–Rhys factor is 25. That makes the band 0.62 eV wide at half its height in the cold, and 0.71 eV at 300 K. The two states' parabolas cross 0.95 eV up, which is the classical barrier to capture without light. Any error in HSE06's gap passes into these energies. Stiff modes rule the phonons' mean energy, so the Huang–Rhys factor is a lower bound. This isn't the light of a transition within Er's own d or f shells, which wasn't calculated. In our tests of an earlier version of this method in GaN, emission peaks were 0.15 to 0.9 eV too low, or 4 to 26% of its gap.", "By this method a hole also traps itself in the perfect crystal, by 0.50 eV, so no more than the rest of its depth binds it to the defect.", "These numbers aren't settled, and are only for information. Counted from the valence-band top, the runs put the level (0/−1) at 0.85 eV.", "O₂ is taken as no richer than at 1000 K and 1 bar, and all else is at 0 K. With the Fermi level less than 1.36 eV below the conduction-band bottom its energy is below zero, so it would form until it had pushed the Fermi level back.", "The charge −1 is stable by only 0.16 eV, which is within this method's error, so it may not be stable at all. In such a compound of Ta, HSE06's gap may be too wide as well as too narrow, and the levels' depths err with it. The edges' error also passes into the formation energies of charged states, and of those with a shallow or localised carrier.", "The chemical potentials rest on energies at 0 K in r²SCAN, by our DFT code, of the elements, the host and any competing phases, each relaxed within its symmetry and searched for lower magnetic states in small cells. Those phases were picked from lists of known and predicted crystals by earlier calculations and learned potentials' estimates, so one may have been missed. Unmeasured cells that seem to be only the host with a little of the guest weren't counted.", "The potentials depend on a compound of which our lists have no measured structure. If it isn't really so stable, the defect would usually cost less.", "In our DFT code's runs too the 4f electrons of Er were held in the core, which can put a potential that is counted from the metal some tenths of an eV off.", "Between the charges 0 and −2 this Er's Bader charge changes by only 0.01 e, so the carriers that make that difference probably lie mostly on the host's atoms."], "on HSE06": ["Our DFT code then relaxed the perfect cell and three of the defect's structures in HSE06, on the same lattice. The perfect cell's atoms moved by up to 0.04 Å, which gained 0.10 eV, and the defect's structures were given the same moves beforehand. The valence-band top and the gap of 4.75 eV are HSE06's by our DFT code for the crystal's own cell, whose atoms were relaxed likewise, but on a k-mesh and with its symmetry kept. That widened the gap by 0.01 eV.", "At each structure's end our DFT code searched for a lower electronic state, with the net spin free. The atoms were held in that search, so it can miss a state that is lower only once they have moved. For the states that count it found none more than 0.03 eV lower.", "With r²SCAN, VASP also relaxed the states that are stable or nearly so in a larger supercell, of 168 atoms whose images lie 12.8 Å apart, and corrected them likewise. That changed their energies by +0.03 eV at 0, −0.01 eV at −1 and +0.02 eV at −2. HSE06 wasn't run in that cell, and its energies at those charges are given the same changes. Any other charge takes the change of the nearest one that was repeated without a trapped carrier. Where its own hole is spread and not trapped, that state takes the change of the one without it.", "As the Fermi level rises through the gap, the defect's charge goes from 0 to −2. (0/−2) lies 1.15 eV above the valence-band top and 3.60 eV below the conduction-band bottom. It takes more than one electron at once, but there the charge −1 lies 0.00 eV higher, so near that a negative U isn't shown. No positive state was found to be stable in the gap.", "Counting from the valence-band top, the study from r²SCAN's energies, in HSE06's gap of 4.74 eV on r²SCAN's structure, has (0/−1) unsettled at 0.85 eV; (−1/−2) at 1.18 eV. That study's energy at a charge of −1 isn't plain r²SCAN's, whose self-interaction tends to spread a carrier. The trapped hole's energy is taken from its orbital, as calculated in the same structure without that carrier.", "At a charge of −2, it has 6 O at 2.09 to 2.34 Å, where Ta had 6 O at 1.83 to 2.15 Å.", "The defect's own relaxation in HSE06 gained 0.06 eV at 0, 0.05 eV at −1 and 0.05 eV at −2. With self-interaction taken out, the study in r²SCAN traps a hole 1.18 eV from the valence-band top, at a charge of −1. Methods can differ by half an eV or more on such a carrier, even on one structure.", "The following capture's numbers are only for information, and aren't settled, since one of its two states isn't counted as stable. At a charge of 0 the defect can capture an electron from the conduction-band bottom, which frees 3.60 eV. Of that relaxation, 0.23 eV is the correction for the cell's size, mostly for the ions' polarisation beyond it. The motion and its forces are only those within the cell. By the forces that set off that motion, the phonons' mean energy is 17 meV, and so the Huang–Rhys factor is 217. The two states' parabolas cross 0.00 eV up, which is the classical barrier to capture without light. Any error in HSE06's gap passes into these energies. This capture is at the level (0/−1), 1.15 eV above the valence-band top and 3.60 eV below the conduction-band bottom. That isn't among the levels above, since the state at a charge of −1 misses being stable by 0.00 eV where it comes nearest. In that state, with one unpaired electron and 80% of the atoms' spin on one O, it has 6 O at 2.11 to 2.34 Å, where Ta had 6 O at 1.83 to 2.15 Å.", "In such a compound of Ta, HSE06's gap may be too wide as well as too narrow, and the levels' depths err with it."], "on DD-RSH-CAM": ["Our DFT code then relaxed the perfect cell and four of the defect's structures in DD-RSH-CAM, on the same lattice. The perfect cell's atoms moved by up to 0.07 Å, which gained 0.39 eV, and the defect's structures were given the same moves beforehand. The valence-band top and the gap of 5.64 eV are DD-RSH-CAM's by our DFT code for the crystal's own cell, whose atoms were relaxed likewise, but on a k-mesh and with its symmetry kept. That widened the gap by 0.02 eV. DD-RSH-CAM's share of exact exchange falls from 100% at short range to 19% at long range, which is the inverse of the crystal's electronic permittivity, and is half way between at 0.3 Å. Where a band edge is made of d levels whose shell isn't full, DD-RSH-CAM's gap can be far too wide: by 1 to 3 eV in the monoxides from MnO to NiO (Liu et al., 2020, J. Phys.: Condens. Matter 32, 015502). In our tests it is 0.7 eV too wide in TiO₂, whose shell is empty, and in LiCoO₂, whose cobalt has no moment, it is 6.5 eV where HSE06 gives 4.2.", "At each structure's end our DFT code searched for a lower electronic state, with the net spin free. The atoms were held in that search, so it can miss a state that is lower only once they have moved. For the states that count it found none more than 0.03 eV lower.", "At a charge of 0 the defect was also relaxed from this hybrid's state at a charge of −1, with a further hole put on another O nearby, which gave no clearly lower state with that hole trapped.", "With r²SCAN, VASP also relaxed the states that are stable or nearly so in a larger supercell, of 168 atoms whose images lie 12.8 Å apart, and corrected them likewise. That changed their energies by +0.03 eV at 0, −0.01 eV at −1 and +0.02 eV at −2. DD-RSH-CAM wasn't run in that cell, and its energies at those charges are given the same changes. Any other charge takes the change of the nearest one that was repeated without a trapped carrier. Where its own hole is spread and not trapped, that state takes the change of the one without it.", "As the Fermi level rises through the gap, the defect's charge goes from 0 to −1, then −2. (0/−1) lies 1.59 eV above the valence-band top and 4.06 eV below the conduction-band bottom. (−1/−2) lies 2.03 eV above the valence-band top and 3.61 eV below the conduction-band bottom. No positive state was found to be stable in the gap.", "Counting from the valence-band top, the study from r²SCAN's energies, in HSE06's gap of 4.7 eV, has (0/−1) unsettled at 0.85 eV; (−1/−2) at 1.18 eV. That puts (−1/−2) 3.56 eV below HSE06's conduction-band bottom. That study's energy at a charge of −1 isn't plain r²SCAN's, whose self-interaction tends to spread a carrier. The trapped hole's energy is taken from its orbital, as calculated in the same structure without that carrier.", "At a charge of −2, it has 6 O at 2.09 to 2.35 Å, where Ta had 6 O at 1.82 to 2.14 Å. At a charge of −1, with one unpaired electron and 83% of the atoms' spin on one O, it has 6 O at 2.11 to 2.35 Å, where Ta had 6 O at 1.82 to 2.14 Å.", "The defect's own relaxation in DD-RSH-CAM gained 0.08 eV at 0, 0.10 eV at −1 and 0.09 eV at −2. With self-interaction taken out, the study in r²SCAN traps a hole 1.18 eV from the valence-band top, at a charge of −1. Methods can differ by half an eV or more on such a carrier, even on one structure.", "At a charge of −1 the defect can capture an electron from the conduction-band bottom, which frees 3.61 eV. The atoms then move, by 3.8 amu^½ Å in mass-weighted distance, and give 1.75 eV to phonons, so the emission peaks at 1.86 eV. Of that relaxation, 0.33 eV is the correction for the cell's size, mostly for the ions' polarisation beyond it. The motion and its forces are only those within the cell. By the forces that set off that motion, the phonons' mean energy is 50 meV, and so the Huang–Rhys factor is 35. That makes the band 0.70 eV wide at half its height in the cold, and 0.81 eV at 300 K. The two states' parabolas cross 0.49 eV up, which is the classical barrier to capture without light. Any error in DD-RSH-CAM's gap passes into these energies. Stiff modes rule the phonons' mean energy, so the Huang–Rhys factor is a lower bound. This isn't the light of a transition within Er's own d or f shells, which wasn't calculated. This hybrid's light, as it's calculated here, wasn't checked against measurement.", "The search can miss holes that are trapped on separate anions, and the hybrid was given a further start for them only where its notes say so, on one choice of atoms. So a state with several holes may lie lower than any here, by some tenths of an eV or more, which would move or add levels on the valence band's side."]}, "run_times": ["HSE06 single point, with a search for lower states, in our DFT code, 2 runs (70 atoms): 444 to 1,043 s each on 8 vCPUs (AMD EPYC, Intel Xeon).", "HSE06 relaxation, with a search for lower states, in our DFT code (70 atoms): 16 s on one H200.", "HSE06 band edges of the host in our DFT code (14 atoms): 24 s on 16 vCPUs (AMD EPYC).", "HSE06 relaxation of the host's own cell in our DFT code (14 atoms): 191 s on 8 vCPUs (Intel Xeon).", "HSE06 band edges of the host in our DFT code (14 atoms): 157 s on 8 vCPUs (Intel Xeon).", "HSE06 relaxation, with a search for lower states, in our DFT code, 3 runs (70 atoms): 506 to 1,156 s each on 8 vCPUs (AMD EPYC).", "DD-RSH-CAM single point, with a search for lower states, in our DFT code, 2 runs (70 atoms): 620 to 823 s each on 8 vCPUs (AMD EPYC, Intel Xeon).", "DD-RSH-CAM relaxation, with a search for lower states, in our DFT code, 5 runs (70 atoms): 625 to 9,890 s each on 8 vCPUs (AMD EPYC, Intel Xeon).", "DD-RSH-CAM band edges of the host in our DFT code (14 atoms): 86 s on 16 vCPUs (AMD EPYC).", "DD-RSH-CAM relaxation of the host's own cell in our DFT code (14 atoms): 487 s on 8 vCPUs (Intel Xeon).", "DD-RSH-CAM band edges of the host in our DFT code (14 atoms): 159 s on 8 vCPUs (AMD EPYC).", "HSE06 single point of a reference in our DFT code, 2 runs (1 to 2 atoms): 27 to 30 s each on 8 vCPUs (AMD EPYC).", "r²SCAN single point, with a search for lower states, in our DFT code, 4 runs (70 atoms): 41 to 94 s each on 8 vCPUs (AMD EPYC, Intel Xeon).", "r²SCAN single point of a reference in our DFT code, 2 runs (1 to 2 atoms): 4 to 5 s each on 8 vCPUs (AMD EPYC)."]}